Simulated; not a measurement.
{"formula": "Ga5Sn", "space_group": "Immm", "property": "electric field gradients and quadrupole couplings", "method": {"name": "r²SCAN", "program": "dft", "known_error": "In our tests on 74 crystals, 83 quadrupole couplings of various elements lay typically 10% from the measured ones, and within 25% four times in five, though small ones can be far off."}, "notes": ["The gradients are for atoms at rest. Vzz is the tensor's principal value of largest size. A coupling is the size of eQVzz/h, for the isotope's tabulated quadrupole moment Q (Stone, IAEA, INDC(NDS)-0833, 2021). A site's number counts its element's sites in the structure's order.", "Spin–orbit coupling is left out, which can move the gradients at and beside Sn. In our tests it moved some heavy elements' by next to nothing, and Bi's in Bi₂Se₃ by over half.", "The remaining notes are on the crystal's structure and ground state.", "r²SCAN puts grey tin, the reference for Sn, about 0.1 eV per atom too far below white tin, the metal (against the real difference in Mehl et al., arXiv:2010.07168). So a metal's formation energy can be about 0.1 eV too high for each Sn atom, as our fit to measured intermetallics also finds, with a wide scatter. That changes its energy above the hull only where elemental Sn is a competing phase."], "caution": "Some of these results are doubtful; see the notes after them.", "values": {"sites": {"Ga1": {"Vzz_1e21_V_per_m2": -1.22, "asymmetry": 0.79, "Vzz_axis": "along b (towards a neighbouring Sn)", "isotope": "69Ga", "quadrupole_coupling_size_MHz": 5.05, "highest_NQR_line_MHz": 2.78}, "Ga2": {"Vzz_1e21_V_per_m2": -2.02, "asymmetry": 0.6, "Vzz_axis": "along a", "isotope": "69Ga", "quadrupole_coupling_size_MHz": 8.34, "highest_NQR_line_MHz": 4.41}, "Ga3": {"Vzz_1e21_V_per_m2": -2.73, "asymmetry": 0.02, "Vzz_axis": "along a", "isotope": "69Ga", "quadrupole_coupling_size_MHz": 11.3, "highest_NQR_line_MHz": 5.65}, "Sn": {"Vzz_1e21_V_per_m2": -11.4, "asymmetry": 0.8}}}, "structure": {"cell": {"a": 4.625, "b": 5.538, "c": 9.405}, "sites": [["Ga", "2a", 0, 0, 0], ["Ga", "4i", 0, 0, 0.3039], ["Ga", "4j", 0.5, 0, 0.1536], ["Sn", "2d", 0.5, 0, 0.5]], "relaxed_in": "r²SCAN", "starting_structure": "a calculated one from the Alexandria database"}, "ground_state": {"method": "r²SCAN", "program": "dft", "energy_above_hull_meV_per_atom": 139, "magnetic_order": "none"}, "notes_on_the_results": {"notes": ["At Ga1, a coarser mesh of k-points changes the gradient by 18%.", "By Löwdin's projections, Ga1's p orbital along the axis of Vzz holds 0.69 electrons, and the two across it 0.65 each on average; Ga2's p orbital along the axis of Vzz holds 0.65 electrons, and the two across it 0.59 each on average; Ga3's p orbital along the axis of Vzz holds 0.65 electrons, and the two across it 0.61 each on average. These counts move charge from anions to cations, so they compare only between sites with like neighbours, and to about 0.03 electron. In our tests an imbalance of under 0.2 electron followed the gradient poorly.", "At Sn, a coarser mesh of k-points may change the gradient by up to a quarter, or by 0.04 × 10²¹ V/m² where it is small.", "Where the asymmetry is near 1, Vzz's sign and axis say little.", "The remaining notes are on the crystal's structure and ground state.", "The crystal's relaxation began in space group C2/m with 6 atoms in the primitive cell, and ended within 0.03 Å of the higher symmetry of space group Immm.", "Started from a learned potential's guess instead, DFT relaxes the crystal into another form, with space group C2/m and 20.32 Å³ per atom, which is 11 meV per atom lower, and which the energy above the hull doesn't count."]}, "run_times": {"this_property": ["r²SCAN single point with electric field gradients (6 atoms, 3,645 k-points): 15 s on 16 vCPUs (AMD EPYC).", "r²SCAN single point with electric field gradients (6 atoms, 1,568 k-points): 20 s on 4 vCPUs (AMD EPYC).", "r²SCAN single point (6 atoms, 800 k-points): 19 s on 4 vCPUs (AMD EPYC).", "Together these used 6.6 vCPU-minutes."]}}